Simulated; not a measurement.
{"formula": "Sb2AsTe", "space_group": "R-3m", "property": "electron–phonon coupling and superconductivity", "method": {"name": "Harmonic phonons and their coupling to the electrons by linear response in PBEsol, with spin–orbit coupling, and then the isotropic Eliashberg equations, with an assumed μ* of 0.13, the conventional value (arXiv:cond-mat/9604124), which we take at the phonons' root mean square energy", "program": "dft", "known_error": "In our tests on 11 heavy superconductors it gave 0.4 to 3.4 times the measured transition temperatures, and typically 0.8 times."}, "notes": ["The mesh of phonons stands for a supercell 12 Å wide. The electrons' smearing of 0.4 eV, with which the phonons were calculated, can hide a weak charge-density wave. For the sums over the Fermi surface, the phonons and their coupling were interpolated onto a much denser mesh.", "Our own script gets the gap at 0 K, which is Δ and not 2Δ, from the isotropic transition by Mitrović's fit, the coherence length from that gap, and the penetration depth from λ and the plasma energy, as means over directions for a crystal without defects.", "It's in PBEsol since we don't run r²SCAN's linear response with spin–orbit coupling."], "caution": "Some of these results are doubtful; see the notes after them.", "structure": {"cell": {"a": 4.245, "c": 21.021}, "sites": [["Sb", "6c", 0, 0, 0.2587], ["As", "3a", 0, 0, 0], ["Te", "3b", 0, 0, 0.5]], "relaxed_in": "r²SCAN+rVV10", "starting_structure": "a calculated one from the Alexandria database"}, "values": {"electron_phonon_coupling_lambda": 1.09, "lambda_by_the_element_that_moves": {"Sb": 0.57, "As": 0.21, "Te": 0.32}, "three_lowest_branches_share_of_lambda_percent": 33, "most_strongly_coupled_share_of_the_zone_that_gives_half_of_lambda_percent": 38, "superconducting_temperature_K": 6.6, "superconducting_temperature_at_other_mu_star_K": {"0.10": 7.9, "0.16": 5.4}, "superconducting_temperature_anisotropic_K": 6.9, "superconducting_temperature_by_mcmillans_formula_K": 6.3, "superconducting_temperature_by_allen_and_dynes_formula_K": 6.8, "superconducting_gap_meV": 1.1, "gap_spread_percent": 40, "london_penetration_depth_nm": 32, "coherence_length_nm": 100, "sommerfeld_coefficient_with_phonon_enhancement_mJ_per_K2_per_mol_of_formula_units": 12, "states_of_both_spins_at_fermi_level_per_eV_per_atom": 0.6, "plasma_energy_eV": 9.0, "root_mean_square_fermi_speed_1e6_m_per_s": 1.17, "coupling_weighted_logarithmic_mean_phonon_energy_meV": 7.8, "coupling_weighted_root_mean_square_phonon_energy_meV": 10, "lambda_times_mean_square_phonon_energy_meV2": 110, "phonon_energy_below_which_half_of_lambda_lies_meV": 9.5, "highest_phonon_energy_meV": 18}, "ground_state": {"method": "r²SCAN+rVV10", "program": "dft", "energy_above_hull_meV_per_atom": 106, "magnetic_order": "none"}, "notes_on_the_results": {"notes": ["A separate calculation in r²SCAN, without spin–orbit coupling, found an imaginary harmonic phonon, of 6.2i meV. So the crystal may distort, or its softest phonons may depend much on the method or the meshes, and these values may be well off.", "The values aren't for the structure given, but for the one to which it relaxes again in PBEsol without dispersion forces or spin–orbit coupling, where its volume is 1.4% smaller.", "The anisotropic transition temperature is from equations that let the gap vary over the Fermi surface, and follow the density of states away from the Fermi level. At a quarter of that temperature, the middle 90% of the states at the Fermi level have gaps of 0.90 to 1.36 meV, a spread of 40% of their mean.", "With an eighth of the points on the mesh for the Fermi surface, λ comes out 6% higher, and the transition 0.4 K higher. That is usually mostly the coarser mesh's own error, and no error bar. The full mesh's density of states is within 3% of the converged one. The phonons' own mesh wasn't refined. At q = (0, 0, 1.5) and q = (0.5, 0, 0.5) in the reciprocal axes of the cell that is given, where a distortion would double the primitive cell, the phonons are merely interpolated, so an instability there could be missed."]}, "run_times": {"this_property": ["PBEsol single point (4 atoms, 108 k-points): 5 s on 4 vCPUs (Intel Xeon).", "PBEsol relaxation, 2 runs (4 atoms, 392 k-points): 10 s (2 steps) and 19 s (8 steps) on 4 vCPUs (Intel Xeon).", "PBEsol relaxation (4 atoms, 2,048 k-points, 11 steps): 10 s on 16 vCPUs (AMD EPYC).", "PBEsol+SOC DFPT electron–phonon coupling with its ground state, Boltzmann resistivity and Eliashberg equations (4 atoms, 432 k-points, 16-point q-mesh, 8,192-point fine k- and q-mesh): 13 min on 60 vCPUs (Intel Xeon).", "Together these used 13 vCPU-hours."]}}